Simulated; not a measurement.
{"formula": "InAlS3", "space_group": "Cmc2_1", "property": "dielectric response", "method": {"name": "r²SCAN perturbation theory for the field, and r²SCAN+rVV10 finite displacements for the vibrations, at 0 K", "program": "dft", "known_error": "In our tests against measurements, in r²SCAN, electronic permittivities of main-group and closed-shell compounds were typically 4% too high (65 crystals), and static ones under 20 were 4% off (85, mostly measured at room temperature)."}, "notes": ["The indices and the reflectance, at normal incidence, hold well below the gap and above the vibrations, and the polarisability is by Clausius and Mossotti's relation. A single permittivity is a mean over directions, and the single index and the reflectance follow from the mean electronic permittivity. The principal indices are listed lowest first, and the birefringence is their spread.", "Tensors have x along a and y in the plane of a and b, and a Born tensor is that of the atom at its site's listed position, with a row for each direction of the field. An element's sites are numbered in the structure's order.", "The listed frequencies are harmonic, at Γ and transverse, with each degenerate set given once. Stability away from Γ wasn't calculated.", "The static permittivity is for a cell that keeps its shape, so it leaves out any part from a piezoelectric strain.", "The remaining notes are on the crystal's structure and ground state.", "The gap in r²SCAN+rVV10 is typically 20 to 30% too narrow, by our tests."], "caution": "The crystal's structure or ground state is in some doubt; see the notes after the results.", "values": {"static_permittivity": 11.3, "electronic_permittivity": 5.99, "ionic_permittivity": 5.28, "refractive_index": 2.45, "principal_refractive_indices": [2.226, 2.468, 2.633], "birefringence": 0.407, "reflectance_below_the_gap": 0.176, "electronic_polarisability_Å3_per_formula_unit": 15.6, "static_permittivity_tensor": [[12.6, 0, 0], [0, 7.82, 0], [0, 0, 13.4]], "electronic_permittivity_tensor": [[6.09, 0, 0], [0, 4.95, 0], [0, 0, 6.93]], "born_charges_e": [{"site": "In", "mean": 2.78, "tensor": [[2.93, 0, 0], [0, 2.16, -0.03], [0, -0.08, 3.25]]}, {"site": "Al", "mean": 3.14, "tensor": [[3.7, 0, 0], [0, 2.32, 0.49], [0, 0.01, 3.41]]}, {"site": "S1", "mean": -1.9, "tensor": [[-2.07, 0, 0], [0, -1.19, -0.25], [0, -0.44, -2.42]]}, {"site": "S2", "mean": -2.19, "tensor": [[-2.13, 0, 0], [0, -2.02, -0.18], [0, -0.32, -2.42]]}, {"site": "S3", "mean": -1.84, "tensor": [[-2.42, 0, 0], [0, -1.27, -0.07], [0, -0.15, -1.82]]}], "infrared_active_frequencies_cm-1": [45, 58, 101, 103, 162, 164, 195, 199, 220, 261, 268, 280, 287, 305, 316, 325, 337, 338, 349, 364, 390, 403], "permittivity_that_each_adds": [0.01, 0.01, 0.32, 0.22, 0.01, 0.15, 0.4, 0.24, 0.0, 0.79, 0.02, 0.03, 0.82, 1.46, 0.06, 0.01, 0.1, 0.08, 0.41, 0.01, 0.0, 0.12], "other_optical_frequencies_cm-1": [51, 105, 195, 302, 337], "highest_polar_longitudinal_frequency_cm-1": 426}, "structure": {"cell": {"a": 3.756, "b": 18.111, "c": 6.151}, "sites": [["In", "4a", 0, 0.1163, 0], ["Al", "4a", 0, 0.3294, 0.0484], ["S", "4a", 0, 0.1085, 0.3883], ["S", "4a", 0, 0.2328, 0.7684], ["S", "4a", 0, 0.4346, 0.2968]], "relaxed_in": "r²SCAN+rVV10", "starting_structure": "a calculated one from the Alexandria database"}, "ground_state": {"method": "r²SCAN+rVV10", "program": "dft", "energy_above_hull_meV_per_atom": 77, "magnetic_order": "none"}, "notes_on_the_results": {"notes": ["Light that passes straight through the layers has indices of 2.468 and 2.633, which differ by 0.165.", "For a field straight across the layers the static permittivity is 7.82. Of the 5.28 that the ions add to the mean permittivity, 1.46 comes from the vibration at 305 cm⁻¹ (kinetic energy 57% Al and 42% S), 0.82 from that at 287 cm⁻¹ (66% S, 18% Al and 17% In) and 0.79 from that at 261 cm⁻¹ (55% Al and 41% S). The lowest vibration that adds 0.1 or more is at 101 cm⁻¹ (43% In, 36% S and 21% Al), and adds 0.32. The polar vibrations' mean frequency, weighted by what each adds and taken over inverse squares, is 210 cm⁻¹. That leaves out those under 101 cm⁻¹, which together add only 0.02.", "The lowest optical vibration's kinetic energy is 78% In and 21% S, and the highest one's 68% S and 27% Al.", "The remaining notes are on the crystal's structure and ground state.", "Another structure of this formula, one from the Materials Project in space group P6_1, lies 73 meV per atom below the crystal."]}, "run_times": {"this_property": ["r²SCAN+rVV10 finite-difference Γ-point phonons with their ground state (10 atoms, 80 k-points): 52 s on 16 vCPUs (Intel Xeon).", "r²SCAN DFPT permittivity and Born charges with their ground state (10 atoms, 80 k-points, further k-points of its own for the field's response): 17 s on 16 vCPUs (AMD EPYC).", "Together these used 18 vCPU-minutes."]}}